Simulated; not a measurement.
{"formula": "RhSF", "space_group": "P2_1/c", "property": "spin–orbit splittings at the band edges", "method": {"name": "r²SCAN with spin–orbit coupling", "program": "dft", "known_error": "In our tests on 11 semiconductors with no atom heavier than tellurium, r²SCAN's split-off energies were typically 5% under the measured ones (in Carrier and Wei, arXiv:cond-mat/0403409), while its gaps are usually too narrow, and its spin splittings have had only one test against measurement (Sakano et al., arXiv:1205.3005)."}, "notes": ["The bands, and so the gap, were made self-consistent with spin–orbit coupling, with no atom moved.", "The crystal has an inversion, which with time reversal keeps every level twofold, so no band's spins are split.", "Coordinates of k are in the reciprocal axes of the conventional cell."], "caution": "The crystal's structure or ground state is in some doubt; see the notes after the results.", "values": {"r²SCAN_gap_without_the_coupling_eV": 0.71, "r²SCAN_gap_with_the_coupling_eV": 0.7, "valence_top_at": "near k = (0.47, 0.01, −0.43)", "conduction_bottom_at": "near k = (0.22, 0.15, 0.06)", "valence_spin_splitting_meV": 0, "valence_spin_splitting_coefficient_α_eV_Å": 0, "conduction_spin_splitting_meV": 0, "conduction_spin_splitting_coefficient_α_eV_Å": 0}, "structure": {"cell": {"a": 6.02, "b": 5.179, "c": 5.937, "beta": 110.51}, "sites": [["Rh", "4e", 0.243, 0.0075, 0.2587], ["S", "4e", 0.1416, 0.1117, 0.8667], ["F", "4e", 0.3975, 0.6655, 0.1144]], "relaxed_in": "r²SCAN", "starting_structure": "a calculated one from the Alexandria database"}, "ground_state": {"method": "r²SCAN", "program": "dft", "energy_above_hull_meV_per_atom": 90, "magnetic_order": "none"}, "notes_on_the_results": {"notes": ["Without the coupling, neither edge is a threefold level that lies clear of the other bands, so no split-off energy is given.", "The remaining notes are on the crystal's structure and ground state.", "The crystal lies 90 meV per atom above another structure of this formula, one built by analogy with a form of RhSeF, in space group P3m1.", "In our tests on compounds of Rh, Ir, Pd, Pt or Au with oxygen or a halogen, so narrow a gap in r²SCAN was typically 45 to 65% narrower than HSE06's, which may itself be too wide."]}, "run_times": {"this_property": ["r²SCAN+SOC single point with band energies (12 atoms, 96 k-points, with a search for the band edges over many further k-points): 14 s on 16 vCPUs (AMD EPYC)."]}}